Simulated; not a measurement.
{"formula": "C22H24CuN4O4", "space_group": "P-1", "property": "surface energy and band edges", "of": {"face": "(1 1 1)", "termination": "half a plane of H, with half a plane of H at 0.14 Å and H at 0.32 Å beneath it as cut"}, "method": {"name": "r²SCAN+rVV10 on a slab, with HSE06 for the band edges that are marked so", "program": "dft", "known_error": "Magnets with a gap are untested, and on ten faces of other crystals ionisation energies were on average 0.8 eV too low in r²SCAN and 0.4 eV off in HSE06, and up to 1.7 and 1.1 too low."}, "notes": ["The slab was started in the crystal's magnetic order, and no other was tried at the face.", "The band edges are the crystal's own, and leave out the face's states in the gap.", "Layers, chains or molecules can stay where the learned potential left them, with forces under the limit, so the outer atoms' moves are unsure.", "The moments are sizes, for each element's outermost atoms, however deep those lie. Each is within a sphere whose radius is about 0.4 of its atom's shortest bond, so a change in that bond at the face changes the value by that alone.", "The cut isn't flat, but goes round some atoms.", "The cut breaks 2.2 N–H (1.03 Å) bonds per nm², for the two new faces together.", "The slab's atoms weren't shaken in DFT, so any distortion that orders the orbitals at the face may have been missed. In our tests with a U on six faces whose ions have a choice of orbitals, shaking lowered two surface energies, by 12 and 23%.", "The slab is bare and stoichiometric. A learned potential (PET-OMat) chose its cut and starting positions, from which r²SCAN+rVV10 relaxed it, with its middle held. A reconstruction may have been missed.", "The remaining notes are on the crystal's structure and ground state.", "r²SCAN binds monovalent Cu in oxides too weakly against divalent Cu and the metal, by about 0.1 eV for each Cu atom in our test against measurement. So it makes Cu₂O unstable against CuO and Cu, though the real one is stable.", "Without a U, the gap in r²SCAN+rVV10 of a compound with moments on an open d shell can be several times too narrow.", "r²SCAN+rVV10 can choose the wrong magnetic order, or give one to a crystal that really has none."], "caution": "Some of these results are doubtful; see the notes after them.", "structure": {"cell": {"a": 7.261, "b": 8.252, "c": 8.762, "alpha": 81.04, "beta": 84.85, "gamma": 73.98}, "sites": [["N", "2i", 0.2646, 0.86, 0.992], ["N", "2i", 0.4297, 0.2354, 0.9509], ["H", "2i", 0.0639, 0.7452, 0.4919], ["H", "2i", 0.1125, 0.3568, 0.539], ["H", "2i", 0.1367, 0.7337, 0.7468], ["H", "2i", 0.1794, -0.0145, 0.4884], ["H", "2i", 0.1672, 0.4782, 0.1281], ["H", "2i", 0.2346, 0.1491, 0.3541], ["H", "2i", 0.2917, 0.5791, 0.3385], ["H", "2i", 0.3052, 0.2514, 0.8947], ["H", "2i", 0.3674, 0.5196, 0.6021], ["H", "2i", 0.3681, 0.9359, 0.1814], ["H", "2i", 0.4153, 0.0069, 0.6653], ["H", "2i", 0.4661, 0.1803, 0.5397], ["Cu", "1a", 0, 0, 0], ["C", "2i", 0.0555, 0.1803, 0.7299], ["C", "2i", 0.0752, 0.2355, 0.5573], ["C", "2i", 0.2263, 0.102, 0.4778], ["C", "2i", 0.287, 0.6897, 0.7718], ["C", "2i", 0.3164, 0.4289, 0.1568], ["C", "2i", 0.3575, 0.7493, 0.8888], ["C", "2i", 0.388, 0.4851, 0.2741], ["C", "2i", 0.3964, 0.8631, 0.0857], ["C", "2i", 0.4173, 0.5721, 0.6916], ["C", "2i", 0.4235, 0.062, 0.5432], ["C", "2i", 0.4478, 0.3112, 0.0759], ["O", "2i", 0.0007, 0.045, 0.7712], ["O", "2i", 0.0938, 0.2643, 0.8243]], "relaxed_in": "r²SCAN+rVV10", "starting_structure": "a measured one from the Crystallography Open Database", "slab": {"atoms": 220, "thickness_A": 21.5, "surface_cell": {"a": 9.37, "b": 10.87, "gamma": 65.8}}}, "values": {"surface_energy_J_per_m2": 0.33, "ionisation_energy_eV": 5.55, "electron_affinity_eV": 3.69, "ionisation_energy_hse06_eV": 6.51, "electron_affinity_hse06_eV": 2.6, "gap_at_face_eV": 1.48, "filled_surface_states_above_valence_top_eV": 0.15, "empty_surface_states_below_conduction_bottom_eV": 0.24, "tensile_surface_stress_averaged_over_directions_N_per_m": 0.1, "outer_atoms_move_out_from_slab_middle_A": {"H": 0.1}, "moment_within_spheres_of_topmost_atoms_μB": {"Cu": 0.63}, "their_moment_within_spheres_in_the_crystal_μB": {"Cu": 0.65}}, "ground_state": {"method": "r²SCAN+rVV10", "program": "dft", "energy_above_hull_meV_per_atom": 148, "magnetic_order": "ferromagnetic", "kind_of_order_is_decided_in_this_method": false}, "notes_on_the_results": {"notes": ["Relaxing forms new H–O bonds of 0.97 Å.", "It moves H atoms by up to 1.7 Å, so the values are of a face that has rearranged, and may no longer end as it was cut.", "Another cut of this face gives 0.17 J/m².", "The remaining notes are on the crystal's structure and ground state.", "Its volume ends 6% smaller than in the measured structure from which it began. The calculation leaves out thermal and zero-point expansion.", "The magnetic order is undecided, since the lowest states are too close to rank with confidence. The spins lie 7.3 Å or more apart and hardly couple, so they would be paramagnetic at all but the lowest temperatures."]}, "run_times": {"this_property": ["The learned potential PET-OMat, first guess at the structure, which DFT may not use (55 atoms): 32 s on 4 vCPUs (AMD EPYC).", "The learned potential PET-OMat, screening and relaxations of candidate slabs, 6 runs: from 8 s (at most 96 atoms) to 23 min (at most 200 atoms, 13 faces) on 16 vCPUs (AMD EPYC), summing to 41 min.", "r²SCAN+rVV10 relaxation in a fixed cell, 8 runs (spin-polarised, cell with vacuum): from 2.5 min (165 atoms, 4 k-points, 11 steps) to 8.5 min (275 atoms, 6 k-points, 14 steps) on 16 vCPUs (AMD EPYC), summing to 32 min.", "r²SCAN+rVV10 single point, 15 runs (spin-polarised): from 19 s (55 atoms, 36 k-points) to 3.3 min (275 atoms, 9 k-points, cell with vacuum) on 16 vCPUs (AMD EPYC), summing to 17 min.", "r²SCAN+rVV10 single point with band energies, 5 runs (spin-polarised): from 12 s (55 atoms, 18 k-points, bands at 1 k-point) to 5.8 min (275 atoms, 9 k-points, bands at 14 k-points, cell with vacuum) on 16 vCPUs, summing to 15 min.", "HSE06 single point with band energies (55 atoms, 18 k-points, bands at 1 k-point, spin-polarised): 64 s on 16 vCPUs (AMD EPYC).", "HSE06 single point, 4 runs (4 k-points, spin-polarised, cell with vacuum): from 2.7 min (110 atoms) to 7.8 min (165 atoms) on 16 vCPUs (AMD EPYC), summing to 21 min.", "Together these used 34 vCPU-hours.", "These runs were for 4 cuts of its faces together."]}}